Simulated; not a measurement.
{"formula": "Ru2AlP", "space_group": "P4/mmm", "property": "optical response and colour of a metal", "method": {"name": "r²SCAN", "program": "dft", "known_error": "In our tests on 21 metals, its reflectance near 633 nm missed the measured one by 4 percentage points in the median, but by 19 to 28 in copper, TiN and AuAl₂, and in an earlier test by 38 in VN."}, "notes": ["The spectrum is that of independent particles, without local fields or spin–orbit coupling. The free electrons' damping isn't calculated, but taken as 0.1 eV. The transitions between bands are smeared by 0.1 eV, and their lifetimes, which would smooth peaks and dips, are left out.", "A reflectance is a flat surface's at normal incidence, and the colour is that of its mirror reflection in daylight. They and ε are means over polarisations. The film is free-standing and has that mean ε, and the sunlight is AM1.5G. The sphere is far smaller than the wavelength, and a value for a range is a mean over photon energy.", "The lowest plasmon is taken as the first energy at which ε₁ rises through zero with an ε₂ under 2, or under 5 if that zero is sharp. The strongest peak of energy loss can lie far higher. Over 8 eV ε₁ often grazes zero, so the plasmon can be many eV wide, and another zero could have counted. Its energy hasn't been tested against measurement."], "caution": "The crystal's structure or ground state is in some doubt; see the notes after the results.", "values": {"unscreened_plasma_energy_of_free_electrons_eV": 5.66, "least_unscreened_plasma_energy_over_polarisations_eV": 4.53, "polarisation_of_plasmon_and_onset": "across c", "lowest_plasmon_eV": 23.66, "interband_onset_eV": null, "reflectance_percent": {"450 nm": 51, "550 nm": 41, "633 nm": 38, "650 nm": 38}, "permittivity_at_633_nm": {"ε1": 10, "ε2": 11}, "interband_ε2": {"0.5 eV": 21, "0.75 eV": 11, "1 eV": 8.1, "1.25 eV": 7.5, "1.5 eV": 8.4, "2 eV": 11, "3 eV": 23, "5 eV": 7.9}, "colour_CIELAB": {"L*": 70, "a*": 2, "b*": -10, "C*": 10}, "sunlight_absorbed_by_an_opaque_piece_percent": 48, "daylight_through_a_10_nm_film_percent": 31, "width_of_hyperbolic_range_eV": 0.0, "absorption_of_a_small_sphere_in_water_um2_per_um3": {"400 to 700 nm": 8.2, "700 to 1350 nm": 9.4}, "mean_interband_ε2_from_800_to_2500_nm": 9.8}, "structure": {"cell": {"a": 2.924, "c": 5.952}, "sites": [["Ru", "2g", 0, 0, 0.2654], ["Al", "1c", 0.5, 0.5, 0], ["P", "1d", 0.5, 0.5, 0.5]], "relaxed_in": "r²SCAN", "starting_structure": "a calculated one from the Alexandria database"}, "ground_state": {"method": "r²SCAN", "program": "dft", "energy_above_hull_meV_per_atom": 87, "magnetic_order": "none"}, "notes_on_the_results": {"notes": ["The free electrons' plasma energy is 5.66 eV (6.1 across c and 4.5 along c). The plasmon is given for light polarised across c, where the crystal conducts best. That polarisation's ε₁ first rises through zero at 1.46 eV, but with an ε₂ of 8.1 that is too damped to count as a plasmon. The lowest zero that is sharp, or has little loss, is the plasmon at 23.66 eV.", "Up to 8 eV, the mean ε₂ of the transitions between bands has local peaks of 23 at 2.9 eV and 12 at 6.8 eV. For light polarised across c, the ε₂ of the transitions between bands is already over 1 at 0.3 eV, the lowest energy that is looked at, so no onset is given. A clear window, in which it stays under 1 just above the plasmon, is looked for only where the plasmon lies under 5 eV.", "At 633 nm, depending on the polarisation, it reflects 38% across c and 40% along c, a contrast of 2 points.", "Between 0.5 and 5 eV, a small sphere of it in water absorbs with its most prominent peak at 1.34 eV, where its cross-section for each volume is 15 μm² per μm³ and ε is −3.7 + 7.7i for the polarisation that absorbs most. By 5 eV that cross-section has risen further, to 59. The sphere's plasmon needs ε₁ near −3.5 and a small ε₂.", "From 3.63 eV to 4.14 eV, ε₁ is negative for one polarisation and positive for another, and that is the widest of several such stretches. But to count as hyperbolic it has to be larger in size than ε₂ in both, and no such range is 0.05 eV wide. Within that stretch it comes nearest at 4.00 eV, where ε is −1.1 + 13i across c and 4.3 + 18i along c.", "The remaining notes are on the crystal's structure and ground state.", "Another structure of this formula, one built by analogy with a form of MgRu₂P, in space group Cmcm, lies 71 meV per atom below the crystal."]}, "run_times": {"this_property": ["r²SCAN single point with independent-particle optics (4 atoms, 1,152 k-points, 48 bands, k·p interpolation between the k-points): 55 s on 4 vCPUs (Intel Xeon)."]}}